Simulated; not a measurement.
{"reaction": "[Ag(C₂H₄NO₂)(H₂O)₂] + C₂H₄NO₂⁻ ⇌ [Ag(C₂H₄NO₂)₂]⁻ + 2 H₂O", "what": "Binding of C₂H₄NO₂⁻, to give Ag(I) with 2 × glycinate, at a net charge of −1", "ligand": {"name": "glycinate", "as_a_neutral_molecule": "C₂H₅NO₂", "SMILES_without_its_movable_protons,_and_with_its_donors_numbered": "[NH2:1]CC([O-:2])=[O:3]"}, "about": "An equilibrium in water at 25 °C and infinite dilution, of the sort that decides what wet etches, cleans and polishes dissolve and keep in solution. A complex here has one central atom, and is given in its lowest form found, with whatever number of bound waters that has. Ions and ligands are crossed to fill series, so many of these species would really precipitate, polymerise or react further, or form too slowly to be seen, and none of that is considered.", "series": ["Binding of C₂H₄NO₂⁻, to give M(I) with 2 × glycinate, at a net charge of −1", "Binding of L, with a charge of −1, to give Ag(I) with 2 × L, at a net charge of −1", "Binding of C₂H₄NO₂⁻, to give Ag(I) with n × glycinate, at a net charge of +1 − n"], "method": {"solvent": "There are two models of the water, both inside a continuum. The fuller one gives each solute 12 explicit outer waters, beyond any that are bound to its centre. The other has no outer waters. The continuum has no hydrogen bonds, and hydrates small or highly charged ions too weakly, so without outer waters a reaction that neutralises charge is often too favourable by many powers of ten.", "structures": "The learned potential OrbMol-v2, with a cheap continuum and corrections from DFT, searched the number of bound waters, the donors, the protons' places, the shape and the conformation. The lowest forms were then relaxed in B3LYP-D4 by PySCF, in C-PCM water with SMD's radii, with def2-SVP on H to F, def2-TZVP on heavier atoms (less the main groups' f functions), and diffuse functions on N, chalcogens and halogens. They were ranked by their free energy in ωB97M-V, the main method, less 8 kJ/mol for each bound water, which is our estimate of its gain from outer waters. The lowest was given outer waters, as were any close second and any likely form with one or two more bound waters, which may last only among outer ones. The lowest of those was then taken, by that method and the potential's vibrations, or by DFT's own where those were in doubt. It's used in every method. The model with no outer waters uses the form from which that cluster was begun, which needn't be its own lowest. Except under its clusters, a species is described below as it is with no outer waters.", "outer_waters": "The learned potential searched about 250 arrangements of the outer waters on that form, and B3LYP-D4 relaxed the whole of the likeliest cluster in which the solute keeps its protons and ligands. Its vibrations are from one-sided differences of DFT's forces, less the potential's estimate of their anharmonic error. A solute X has the chemical potential of X(H₂O)₁₂, less that of (H₂O)₁₂ at a twelfth of the liquid's concentration. One minimum so stands for the liquid's many arrangements. Bound waters may come off as it relaxes, which leaves more than 12 outer ones, and those further ones are subtracted at water's own chemical potential. The solute's conformation isn't searched again among the waters, so it may keep an inner hydrogen bond that they would really open. A free ligand, or an ion with only water's ligands, usually has the mean of two or three independent searches. Any CCSD(T) value with outer waters is ωB97M-V's, plus what CCSD(T) changes in the reaction without them, in which each proton is for this counted as H₃O⁺ less H₂O. There is none if a species has another form among the waters.", "free_energies": "All methods share the terms for nuclear motion: a rigid rotor with B3LYP-D4's unscaled harmonic vibrations, from differences of its forces, with Grimme's free-rotor entropy for modes under about 100 cm⁻¹. Small imaginary wavenumbers, which waters' nearly free turns often give, count as real. The terms include the spin's multiplicity and the symmetry number, which for a complex and its clusters is that of its donors on the nearest ideal polyhedron, halved if it's chiral and its ligand isn't. A linear complex has the whole molecule's, if that is larger. Other forms, conformers and orbital degeneracy aren't counted. Solutes are at 1 mol/L, and water is the pure liquid.", "energies": "Final energies are single points by PySCF, in the def2-TZVPD basis with density fitting, in SMD's continuum of water at 25 °C, with SMD18's radii for Br and I and at least 2 Å for each metal. Elements past Kr have def2's scalar-relativistic core potentials, and there is no other relativity, no spin–orbit coupling and no counterpoise correction. The second continuum is C-PCM, with 1.2 times the van der Waals radii (1.32 Å for H, and at least 2.4 Å for metals) and no surface tensions. The values in a vacuum are on the same structures. There most ions with two or more negative charges don't bind their last electrons, which only the basis holds in. CCSD(T) is a composite estimate of its basis limit in a vacuum, with ωB97M-V's solvation energy added: Hartree–Fock in quadruple zeta, MP2's correlation extrapolated from triple and quadruple zeta (both by PySCF), and Psi4's DLPNO-CCSD(T) less its local MP2 in triple zeta, with its normal cut-offs, but for a tight one on pairs and looser ones on triples. The bases are jun-cc-pV(n+d)Z for H, B to F and Al to Cl, cc-pwCVnZ for the d block, and aug-cc-pwCVnZ less its highest diffuse shell for the heavier p block, with core potentials from Cu on. The d block's outer cores and the heavier p block's d shells are correlated, and other cores are frozen. On 14 small reactions of ours, the local approximation was 0.014 eV (0.6% of their mean size) from canonical CCSD(T) on average, and at most 0.04 eV (3%), and bound every complex a little too weakly.", "water": "With outer waters, a water molecule's chemical potential is the step from (H₂O)₁₂ to (H₂O)₁₃, by the means of about 16 searches of each. Without them, it's that of one molecule in the continuum, at 55.34 mol/L.", "properties": "Charges, spins and Wiberg's bond orders are of ωB97M-V's orbitals in SMD, in intrinsic atomic orbitals that are built on the free atoms' Hartree–Fock orbitals. The frontier levels are that calculation's too, where the lowest empty one is often a diffuse state, and the dipole is about the centre of mass.", "tests": "Of 464 species that were searched again with twice the starts, 13 came out over 14 kJ/mol lower with outer waters, which is 2.5 powers of ten in a constant, and 13 as much higher. The largest fall was 25 kJ/mol. Of 925 searches of outer waters on ions that had several, 1 ended over 25 kJ/mol above their middle one, or the lower of two. Such a stray is left out, but wouldn't be noticed in a complex with a ligand, which nearly always has only one. In 189 reactions with no outer waters, ωB97M-V/def2-QZVPPD was 2.9 kJ/mol from the main method on average (4.2% of their free energies' mean size). In 189 reactions with no outer waters, ωB97M-V by Psi4 was 0.9 kJ/mol from the main method on average (1.3% of their free energies' mean size).", "runs": "The runs below include those on rival forms, whose warnings needn't apply to the forms that are used."}, "results": [{"model": "with 12 outer waters", "equation": "[Ag(C₂H₄NO₂)(H₂O)₂] + C₂H₄NO₂⁻ ⇌ [Ag(C₂H₄NO₂)₂]⁻ + 2 H₂O", "known_error": "Against 553 binding constants that were measured, or follow from measured constants, ωB97M-V's values with 12 outer waters were 2.5 powers of ten off on average (50% of their mean size), with a mean error of +1.8. The other methods' average misses were: PBE0-D3(BJ) 3.3, r²SCAN-D4 2.9, CCSD(T) 2.5 (on 131). Between like-charged cases that differ only in the ion or the ligand, the 2741 changes were off by 67% of their measured mean size, and 92% of the 1754 of a power of ten or more had the right sign. Within one oxidation state, the 2708 changes were off by 67% of their measured mean size, and 92% of the 1736 of a power of ten or more had the right sign. The check of ωB97M-V, whose marks were 2 powers of ten, 50% and 85%, was missed. For the 172 with a ligand that we class, like this one, as binding by two donors, the mean error was +2.3, with a standard deviation of 1.8. For the 16 with this case's charges, the mean error was −0.1, with a standard deviation of 2.0. For the 23 with this ion, the mean error was +0.3, with a standard deviation of 2.7. For the 20 with this ligand, the mean error was +0.5, with a standard deviation of 1.9.", "scatter": "Independent searches of one solute's outer waters scatter by about 6 kJ/mol, which here is a standard deviation of about 1.5 in the value.", "log₁₀ K of binding": {"ωB97M-V": 6.5, "PBE0-D3(BJ)": 6.4, "r²SCAN-D4": 6.3}, "agreement": "The 3 methods agree in sign, and span 0.2, or 3% of ωB97M-V's value. They share the structures and the model of the water, whose errors aren't in that spread."}, {"model": "with no outer waters", "equation": "[Ag(C₂H₄NO₂)(H₂O)₃] + C₂H₄NO₂⁻ ⇌ [Ag(C₂H₄NO₂)₂]⁻ + 3 H₂O", "known_error": "Against 553 binding constants that were measured, or follow from measured constants, ωB97M-V's values with no outer waters were 9.3 powers of ten off on average (185% of their mean size), with a mean error of +9.3. The other methods' average misses were: PBE0-D3(BJ) 10.0, r²SCAN-D4 10.1, LC-ωPBE-D3(BJ) 10.4, CCSD(T) 9.1 (on 188). Between like-charged cases that differ only in the ion or the ligand, the 2741 changes were off by 121% of their measured mean size, and 93% of the 1754 of a power of ten or more had the right sign. Within one oxidation state, the 2708 changes were off by 120% of their measured mean size, and 93% of the 1736 of a power of ten or more had the right sign. The check of ωB97M-V, whose marks were 2 powers of ten, 50% and 85%, was missed. For the 172 with a ligand that we class, like this one, as binding by two donors, the mean error was +9.8, with a standard deviation of 4.6. For the 16 with this case's charges, the mean error was +8.7, with a standard deviation of 4.2. For the 23 with this ion, the mean error was +4.9, with a standard deviation of 3.1. For the 20 with this ligand, the mean error was +7.0, with a standard deviation of 3.0.", "log₁₀ K of binding": {"ωB97M-V": 8.7, "PBE0-D3(BJ)": 9.6, "r²SCAN-D4": 9.4, "LC-ωPBE-D3(BJ)": 10.6, "CCSD(T)": 10.9}, "agreement": "The 5 methods agree in sign, and span 2.2, or 25% of ωB97M-V's value. They share the structures and the model of the water, whose errors aren't in that spread.", "in_another_continuum": {"ωB97M-V in C-PCM": 8.7}}], "free_energy's_parts_kJ_per_mol": {"ωB97M-V energy in a vacuum": 9.3, "ωB97M-V SMD solvation": -29.0, "B3LYP-D4 nuclear motion, with spin and symmetry": -29.9, "total with no outer waters": -49.6, "ωB97M-V change to the model with outer waters": 12.3, "total with 12 outer waters": -37.3}, "second_search": {"about": "The species were searched again, with twice the starts and other random numbers, and their outer waters once more. The record's other values are the first search's.", "equation": "[Ag(C₂H₄NO₂)(H₂O)₂] + C₂H₄NO₂⁻ ⇌ [Ag(C₂H₄NO₂)₂]⁻ + 2 H₂O", "ωB97M-V's log₁₀ K of binding": {"with 12 outer waters": 4.1, "with no outer waters": 7.8}, "ωB97M-V_free_energy_above_the_first_search's_form_with_no_outer_waters_kJ_per_mol": {"[Ag(C₂H₄NO₂)(H₂O)₃]": 0.7, "C₂H₄NO₂⁻": -4.5, "[Ag(C₂H₄NO₂)₂]⁻": 1.1}}, "species": [{"species": "[Ag(C₂H₄NO₂)(H₂O)₃]", "spin": "singlet", "coordination_number": 4, "shape": "distorted seesaw", "opposite_each_other": ["H₂O and amine N of C₂H₄NO₂"], "bonds_to_the_centre": [{"donor": "amine N of C₂H₄NO₂", "B3LYP-D4_lengths_Å": [2.198], "ωB97M-V_bond_orders": [0.27]}, {"donor": "H₂O", "B3LYP-D4_lengths_Å": [2.254, 2.784, 2.786], "ωB97M-V_bond_orders": [0.15, 0.04, 0.04]}], "ωB97M-V_charges_e": {"Ag": 0.7, "C₂H₄NO₂": -0.73, "H₂O, on average": 0.01}, "most_positive_proton": {"on": "O", "ωB97M-V_charge_e": 0.432, "B3LYP-D4_bond_length_Å": 0.972}, "ωB97M-V_levels_eV": {"highest filled": -9.258, "lowest empty": 0.503}, "ωB97M-V_dipole_D": 13.11, "ωB97M-V_SMD_solvation_energy_kJ_per_mol": -159.5, "CCSD_T1_diagnostic": 0.0137, "B3LYP-D4_zero_point_energy_kJ_per_mol": 369.8, "symmetry_number": 1, "searched": {"relaxations by the learned potential": 352, "constitutions ranked by DFT": 44, "forms that DFT began to relax": 14}, "other_forms": [{"form": "[Ag(C₂H₄NO₂)(H₂O)]", "spin": "singlet", "shape": "T-shaped", "donors": {"amine N of C₂H₄NO₂": 1, "carboxyl O of C₂H₄NO₂": 1, "H₂O": 1}, "free_energy_above_it_with_no_outer_waters_kJ_per_mol": {"ωB97M-V": -14.4, "PBE0-D3(BJ)": -14.4, "r²SCAN-D4": -8.8, "LC-ωPBE-D3(BJ)": -20.3}}, {"form": "[Ag(C₂H₄NO₂)(H₂O)₂]", "spin": "singlet", "shape": "T-shaped", "donors": {"amine N of C₂H₄NO₂": 1, "H₂O": 2}, "free_energy_above_it_with_no_outer_waters_kJ_per_mol": {"ωB97M-V": -0.7, "PBE0-D3(BJ)": -1.8, "r²SCAN-D4": 2.3, "LC-ωPBE-D3(BJ)": -4.4}}], "forms_compared_with_outer_waters": {"about": "Each is from its own search, and as DFT left it. Their free energies are by ωB97M-V and the learned potential's vibrations, and are unsure by about 10 kJ/mol. ", "forms": [{"form": "[Ag(C₂H₄NO₂)(H₂O)₂]", "spin": "singlet", "shape": "T-shaped", "donors": {"amine N of C₂H₄NO₂": 1, "H₂O": 2}, "free_energy_kJ_per_mol": 0}, {"form": "[Ag(C₂H₄NO₂)(H₂O)]", "spin": "singlet", "shape": "T-shaped", "donors": {"amine N of C₂H₄NO₂": 1, "carboxyl O of C₂H₄NO₂": 1, "H₂O": 1}, "free_energy_kJ_per_mol": 2}]}, "its_clusters_with_outer_waters": [{"its_form_in_this_cluster": {"form": "[Ag(C₂H₄NO₂)(H₂O)₂]", "spin": "singlet", "shape": "T-shaped", "donors": {"amine N of C₂H₄NO₂": 1, "H₂O": 2}}, "hydrogen_bonds_given_to_the_outer_waters": 4, "hydrogen_bonds_taken_from_them": 6, "ωB97M-V_charge_on_them_e": -0.11, "B3LYP-D4_bonds_to_the_centre_Å": {"amine N of C₂H₄NO₂": [2.173], "H₂O": [2.203, 2.726]}, "ωB97M-V_chemical_potential_less_that_with_no_outer_waters_kJ_per_mol": -7.3}]}, {"species": "C₂H₄NO₂⁻", "spin": "singlet", "most_positive_proton": {"on": "N", "ωB97M-V_charge_e": 0.298, "B3LYP-D4_bond_length_Å": 1.021}, "ωB97M-V_most_negative_donor's_charge_e": -0.8, "ωB97M-V_levels_eV": {"highest filled": -9.152, "lowest empty": 1.204}, "ωB97M-V_dipole_D": 8.14, "ωB97M-V_SMD_solvation_energy_kJ_per_mol": -314.9, "CCSD_T1_diagnostic": 0.0159, "B3LYP-D4_zero_point_energy_kJ_per_mol": 174.2, "symmetry_number": 1, "searched": {"relaxations by the learned potential": 132, "constitutions ranked by DFT": 1, "forms that DFT began to relax": 1}, "its_clusters_with_outer_waters": [{"hydrogen_bonds_given_to_the_outer_waters": 0, "hydrogen_bonds_taken_from_them": 6, "ωB97M-V_charge_on_them_e": -0.44, "ωB97M-V_chemical_potential_less_that_with_no_outer_waters_kJ_per_mol": -21.5}, {"hydrogen_bonds_given_to_the_outer_waters": 0, "hydrogen_bonds_taken_from_them": 6, "ωB97M-V_charge_on_them_e": -0.46, "ωB97M-V_chemical_potential_less_that_with_no_outer_waters_kJ_per_mol": -17.7}, {"hydrogen_bonds_given_to_the_outer_waters": 0, "hydrogen_bonds_taken_from_them": 5, "ωB97M-V_charge_on_them_e": -0.42, "ωB97M-V_chemical_potential_less_that_with_no_outer_waters_kJ_per_mol": -10.9}]}, {"species": "[Ag(C₂H₄NO₂)₂]⁻", "spin": "singlet", "coordination_number": 3, "shape": "distorted T-shaped", "opposite_each_other": ["amine N of C₂H₄NO₂ and amine N of C₂H₄NO₂"], "bonds_to_the_centre": [{"donor": "amine N of C₂H₄NO₂", "B3LYP-D4_lengths_Å": [2.162, 2.165], "ωB97M-V_bond_orders": [0.27, 0.26]}, {"donor": "carboxyl O of C₂H₄NO₂", "B3LYP-D4_lengths_Å": [2.852], "ωB97M-V_bond_orders": ["under 0.03"]}], "ωB97M-V_charges_e": {"Ag": 0.64, "C₂H₄NO₂, on average": -0.82}, "most_positive_proton": {"on": "N", "ωB97M-V_charge_e": 0.332, "B3LYP-D4_bond_length_Å": 1.023}, "ωB97M-V_levels_eV": {"highest filled": -8.938, "lowest empty": 0.898}, "ωB97M-V_dipole_D": 24.76, "ωB97M-V_SMD_solvation_energy_kJ_per_mol": -411.0, "CCSD_T1_diagnostic": 0.0161, "B3LYP-D4_zero_point_energy_kJ_per_mol": 363.8, "symmetry_number": 1, "searched": {"relaxations by the learned potential": 264, "constitutions ranked by DFT": 30, "forms that DFT began to relax": 9}, "other_forms": [{"form": "[Ag(C₂H₄NO₂)₂]⁻", "spin": "singlet", "shape": "seesaw", "donors": {"amine N of C₂H₄NO₂": 2, "carboxyl O of C₂H₄NO₂": 2}, "free_energy_above_it_with_no_outer_waters_kJ_per_mol": {"ωB97M-V": 1.8, "PBE0-D3(BJ)": 1.9, "r²SCAN-D4": 1.9, "LC-ωPBE-D3(BJ)": 1.8}}], "B3LYP-D4_harmonic_wavenumbers_cm⁻¹": "5 14 26 52 60 72 83 165 179 237 257 370 420 496 499 560 563 608 615 688 688 891 892 962 963 1073 1073 1092 1095 1167 1169 1307 1308 1359 1360 1411 1412 1454 1454 1576 1579 1586 1588 3045 3049 3112 3114 3485 3486 3549 3549", "B3LYP-D4_atoms_Å": "Ag 0.000 0.000 0.000; N -0.613 -0.915 -1.861; C -1.749 -1.844 -1.723; C -1.560 -2.914 -0.637; O -2.527 -3.711 -0.487; O -0.484 -2.937 0.017; H 0.198 -1.414 -2.237; H -0.846 -0.201 -2.555; H -2.650 -1.264 -1.474; H -1.951 -2.368 -2.673; N 0.657 0.949 1.832; C 0.335 0.170 3.040; C -1.121 -0.318 3.106; O -1.889 -0.084 2.136; O -1.437 -0.937 4.160; H 1.662 1.138 1.809; H 0.203 1.865 1.878; H 0.985 -0.718 3.069; H 0.537 0.752 3.955", "forms_compared_with_outer_waters": {"about": "Each is from its own search, and as DFT left it. Their free energies are by ωB97M-V and the learned potential's vibrations, and are unsure by about 10 kJ/mol. ", "forms": [{"form": "[Ag(C₂H₄NO₂)₂]⁻", "spin": "singlet", "shape": "linear", "donors": {"amine N of C₂H₄NO₂": 2}, "free_energy_kJ_per_mol": 0}, {"form": "[Ag(C₂H₄NO₂)₂]⁻", "spin": "singlet", "shape": "T-shaped", "donors": {"amine N of C₂H₄NO₂": 2, "carboxyl O of C₂H₄NO₂": 1}, "free_energy_kJ_per_mol": 13}]}, "its_clusters_with_outer_waters": [{"its_form_in_this_cluster": {"form": "[Ag(C₂H₄NO₂)₂]⁻", "spin": "singlet", "shape": "linear", "donors": {"amine N of C₂H₄NO₂": 2}}, "hydrogen_bonds_given_to_the_outer_waters": 2, "hydrogen_bonds_taken_from_them": 10, "ωB97M-V_charge_on_them_e": -0.56, "B3LYP-D4_bonds_to_the_centre_Å": {"amine N of C₂H₄NO₂": [2.155, 2.158]}, "ωB97M-V_chemical_potential_less_that_with_no_outer_waters_kJ_per_mol": -38.8}], "the_first_cluster's_B3LYP-D4_atoms_Å": "Ag 0.000 0.000 0.000; N -1.254 -0.411 -1.707; C -1.889 -1.742 -1.659; C -0.915 -2.854 -1.282; O -1.383 -3.834 -0.625; O 0.284 -2.762 -1.655; H -0.692 -0.314 -2.555; H -1.993 0.297 -1.754; H -2.705 -1.712 -0.930; H -2.325 -2.012 -2.638; N 1.357 0.167 1.665; C 1.206 -0.898 2.669; C -0.232 -1.122 3.125; O -1.097 -0.236 2.921; O -0.464 -2.229 3.704; H 2.300 0.097 1.268; H 1.271 1.088 2.098; H 1.578 -1.838 2.242; H 1.805 -0.690 3.573; O 1.535 -3.706 4.914; H 1.762 -4.393 4.269; H 0.847 -3.165 4.460; O 0.011 -4.341 1.846; H -0.546 -4.154 1.065; H -0.180 -3.621 2.480; O 2.136 -0.922 -2.511; H 1.389 -1.516 -2.262; H 1.733 -0.046 -2.608; O -3.454 -0.526 1.494; H -3.508 -1.485 1.263; H -2.634 -0.446 2.030; O -3.549 -3.259 1.053; H -3.270 -3.449 1.979; H -2.788 -3.507 0.480; O -0.892 2.524 2.572; H -1.089 2.691 1.624; H -0.929 1.547 2.666; O 2.162 -3.698 0.162; H 1.537 -3.432 -0.552; H 1.551 -3.924 0.898; O -3.517 1.202 -0.575; H -4.406 1.586 -0.588; H -3.515 0.556 0.183; O -1.550 3.047 -0.108; H -2.259 2.385 -0.311; H -0.830 2.839 -0.722; O 3.521 -1.235 -0.040; H 3.106 -1.012 -0.901; H 3.098 -2.093 0.185; O 0.087 -6.156 -1.032; H 0.988 -5.909 -0.776; H -0.432 -5.330 -0.886; O -2.883 -3.460 3.732; H -2.028 -2.960 3.775; H -2.667 -4.348 4.054"}], "run_times": ["a search by a learned potential (OrbMol-v2, with a cheap continuum), with single points and forces by B3LYP-D4 in C-PCM water in PySCF, 2 runs (19 atoms): 393 to 423 s each on 8 vCPUs (AMD EPYC, Intel Xeon).", "relaxation of the likeliest forms by B3LYP-D4 in C-PCM water, in PySCF, 5 runs (19 to 25 atoms): 482 to 2,336 s each on 8 vCPUs (AMD EPYC, Intel Xeon).", "a search by a learned potential (OrbMol-v2, with a cheap continuum), with single points by B3LYP-D4 in C-PCM water in PySCF, 2 runs (3 to 9 atoms): 18 to 51 s each on 8 vCPUs (AMD EPYC).", "relaxation of the likeliest forms by B3LYP-D4 in C-PCM water, in PySCF, 3 runs (3 to 9 atoms): 17 to 62 s each on 4 vCPUs (AMD EPYC).", "vibrations by B3LYP-D4 in C-PCM water, in PySCF, 5 runs (3 to 13 atoms): 5 to 363 s each on 4 vCPUs (AMD EPYC, Intel Xeon).", "def2-TZVPD single points in PySCF, in four functionals in SMD water, and in ωB97M-V also in C-PCM and a vacuum, 20 runs (3 to 19 atoms): 11 to 765 s each on 4 vCPUs (AMD EPYC, Intel Xeon).", "vibrations by B3LYP-D4 in C-PCM water, in PySCF, 8 runs (16 to 19 atoms): 160 to 525 s each on 16 vCPUs (AMD EPYC, Intel Xeon).", "a search of outer waters by a learned potential (OrbMol-v2, with a cheap continuum), 13 runs (45 to 58 atoms): 724 to 1,803 s each on 32 vCPUs (AMD EPYC).", "relaxation with outer waters by B3LYP-D4 in C-PCM water, in PySCF, 13 runs (45 to 58 atoms): 525 to 1,288 s each on 16 vCPUs (AMD EPYC, Intel Xeon).", "def2-TZVPD single points in PySCF, in three functionals in SMD water, 7 runs (55 to 58 atoms): 646 to 1,080 s each on 32 vCPUs (AMD EPYC).", "def2-TZVPD single points in PySCF, in three functionals in SMD water, 6 runs (45 to 49 atoms): 602 to 974 s each on 16 vCPUs (AMD EPYC).", "vibrations with outer waters by B3LYP-D4 in C-PCM water, in PySCF, 12 runs (45 to 55 atoms): 1,414 to 4,005 s each on 32 vCPUs (AMD EPYC, Intel Xeon).", "a search by a learned potential (OrbMol-v2, with a cheap continuum), with single points and forces by B3LYP-D4 in C-PCM water in PySCF, 3 runs (19 to 25 atoms): 280 to 1,422 s each on 16 vCPUs (AMD EPYC).", "a search for forms with more bound waters by a learned potential (OrbMol-v2, with a cheap continuum), with single points by B3LYP-D4 in C-PCM water in PySCF (22 atoms): 55 s on 8 vCPUs (Intel Xeon).", "a search by a learned potential (OrbMol-v2, with a cheap continuum), with single points by B3LYP-D4 in C-PCM water in PySCF (9 atoms): 56 s on 16 vCPUs (AMD EPYC)."]}